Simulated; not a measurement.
{"formula": "Cu5Au6Al", "space_group": "P2/m", "property": "electric field gradients and quadrupole couplings", "method": {"name": "r²SCAN", "program": "dft", "known_error": "These runs use's own PAW data, which differ from the ground state's."}, "notes": ["The gradients are for atoms at rest. Vzz is the tensor's principal value of largest size. A coupling is the size of eQVzz/h, for the isotope's tabulated quadrupole moment Q (Stone, IAEA, INDC(NDS)-0833, 2021). A site's number counts its element's sites in the structure's order.", "Spin–orbit coupling is left out, which can move the gradients at and beside Au. In our tests it moved some heavy elements' by next to nothing, and Bi's in Bi₂Se₃ by over half."], "caution": "Some of these results are doubtful; see the notes after them.", "structure": {"cell": {"a": 4.558, "b": 5.754, "c": 7.071, "beta": 107.7}, "sites": [["Cu", "1a", 0, 0, 0], ["Cu", "2m", 0.2632, 0, 0.6608], ["Cu", "2n", 0.2627, 0.5, 0.6592], ["Au", "2j", 0.5, 0.2496, 0], ["Au", "4o", 0.2248, 0.2498, 0.3293], ["Al", "1b", 0, 0.5, 0]], "relaxed_in": "r²SCAN", "starting_structure": "a calculated one from the Alexandria database"}, "values": {"sites": {"Cu1": {"Vzz_1e21_V_per_m2": -1.21, "asymmetry": 0.98, "isotope": "63Cu", "quadrupole_coupling_size_MHz": 6.42, "highest_NQR_line_MHz": 3.69}, "Cu2": {"Vzz_1e21_V_per_m2": -0.49, "asymmetry": 0.79, "isotope": "63Cu", "quadrupole_coupling_size_MHz": 2.6, "highest_NQR_line_MHz": 1.43}, "Cu3": {"Vzz_1e21_V_per_m2": -0.3, "asymmetry": 0.47, "isotope": "63Cu", "quadrupole_coupling_size_MHz": 1.6, "highest_NQR_line_MHz": 0.827}, "Au1": {"Vzz_1e21_V_per_m2": 6.81, "asymmetry": 0.57, "Vzz_axis": "at 47° to its shortest bond (to Cu)", "isotope": "197Au", "quadrupole_coupling_size_MHz": 90.1, "highest_NQR_line_MHz": 47.4}, "Au2": {"Vzz_1e21_V_per_m2": -5.69, "asymmetry": 0.34, "Vzz_axis": "at 39° to its shortest bond (to Cu)", "isotope": "197Au", "quadrupole_coupling_size_MHz": 75.2, "highest_NQR_line_MHz": 38.3}, "Al": {"Vzz_1e21_V_per_m2": 0.38, "asymmetry": 0.63, "isotope": "27Al", "quadrupole_coupling_size_MHz": 1.33, "highest_NQR_line_MHz": 0.374}}}, "ground_state": {"method": "r²SCAN", "program": "dft", "energy_above_hull_meV_per_atom": 0, "magnetic_order": "none"}, "notes_on_the_results": {"notes": ["By Löwdin's projections in the DFT code, Au1's d orbitals hold 9.71 electrons, and dxy + dx²−y² − (dxz + dyz)/2 − dz² is 0.00, with z along the axis of Vzz; Au2's d orbitals hold 9.73 electrons, and dxy + dx²−y² − (dxz + dyz)/2 − dz² is −0.01, with z along the axis of Vzz. These counts move charge from anions to cations, so they compare only between sites with like neighbours, and to about 0.03 electron. A positive imbalance makes Vzz more positive, but uneven p orbitals, which aren't counted, often outweigh it.", "The gradient at Au1 and Au2 is less sure than the known error says. Those of linear gold(I) were 11 to 38% too small, and those of square-planar gold(III) up to 1.9 mm/s off, most of all where the measured one is near zero.", "At Cu1, Cu2, Cu3 and Al, a coarser mesh of k-points may change the gradient by up to a quarter, or by 0.04 × 10²¹ V/m² where it is small.", "Where the asymmetry is near 1, Vzz's sign and axis say little."]}, "run_times": {"this_property": ["r²SCAN single point with electric field gradients (12 atoms, 1,050 k-points): 2.4 min on 16 vCPUs (Intel Xeon).", "r²SCAN single point with electric field gradients on a coarser k-mesh as a check (12 atoms, 528 k-points): 2.0 min on 4 vCPUs (Intel Xeon).", "r²SCAN single point (12 atoms, 528 k-points): 30 s on 16 vCPUs (AMD EPYC).", "Together these used 54 vCPU-minutes."]}}